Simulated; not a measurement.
{"formula": "K4RuO4", "space_group": "I4/m", "property": "effective masses", "method": {"name": "r²SCAN without spin–orbit coupling or phonons, as the bare bands' conductivity masses, averaged over each edge's carriers at 300 K", "program": "The DFT code and BoltzTraP2 26.3.1"}, "notes": ["A carrier's mass is the harmonic mean over directions.", "The distance to the next band is the least at one k-point, among the states within 0.1 eV of the edge.", "The masses are averaged over magnetic domains.", "The moments are held in their order, which a real crystal may have lost at 300 K. Another order, even of nearly the same energy, can halve or double a heavy mass.", "Values are capped at 50 mₑ. A heavier mass is only rough, and the interpolation's noise can make it far too light.", "The remaining notes are on the crystal's structure and ground state.", "r²SCAN can choose the wrong magnetic order, or give one to a crystal that really has none."], "caution": "Some of these results are doubtful; see the notes after them.", "structure": {"cell": {"a": 7.771, "c": 5.388}, "sites": [["K", "8h", 0.2052, 0.4074, 0], ["Ru", "2a", 0, 0, 0], ["O", "8h", 0.0742, 0.7676, 0]], "relaxed_in": "r²SCAN", "starting_structure": "a calculated one, made by putting other elements into a structure from the Materials Project or the Crystallography Open Database and relaxing it with the learned potential PET-OMat"}, "values": {"electron_mass_mₑ": "over 50", "electron_masses_by_direction_mₑ": {"in the ab plane": "over 50", "along c": "over 50"}, "electron_density_of_states_mass_mₑ": 24, "effective_density_of_conduction_states_at_300_K_per_cm3": 2.9e+21, "distance_to_the_next_conduction_band_of_its_spin_eV": 0.67, "hole_mass_mₑ": "over 50", "hole_masses_by_direction_mₑ": {"in the ab plane": "over 50", "along c": "over 50"}, "hole_density_of_states_mass_mₑ": 36, "effective_density_of_valence_states_at_300_K_per_cm3": 5.5e+21, "distance_to_the_next_valence_band_of_its_spin_eV": 0.0}, "ground_state": {"method": "r²SCAN", "program": "dft", "energy_above_hull_meV_per_atom": 0, "magnetic_order": "antiferromagnetic"}, "notes_on_the_results": {"notes": ["Electrons: 76 mₑ in the ab plane and 1100 along c, with a harmonic mean of 110. Their density-of-states mass, with all bands and valleys, is 24.0 mₑ. At the edge's own wavevector, the next band of its spin lies 0.69 eV higher. Among the states within 0.1 eV of the edge, that vertical distance falls to about 0.67 eV.", "Holes: 95 mₑ in the ab plane and 320 along c, with a harmonic mean of 120. Their density-of-states mass, with all bands and valleys, is 36.2 mₑ. At the edge's own wavevector, the next band of its spin lies 0.05 eV lower. Among the states within 0.1 eV of the edge, that vertical distance falls to zero.", "The gap of these bands, 0.84 eV, is well under HSE06's, 2.21, so their edges may be other states than the real ones, or have other shapes.", "The magnetic cell is twice as large as the crystal's primitive cell. That folds the bands, so the next band can be the same one, brought from another wavevector.", "The interpolation failed our checks on a uniform k-mesh of 196 points, so these masses are from one of 480, with any finer points near the band edges.", "A check of the slopes at some points suggests that the interpolation makes the holes about 8% too heavy.", "The remaining notes are on the crystal's structure and ground state.", "Without a U, the gap in r²SCAN of a compound with moments on an open d shell can be several times too narrow.", "The ground state leaves out spin–orbit coupling, which is strong on Ru, and can change or remove the moments, and with them the order and any gap."], "on_the_method": {"known_error": "We have no test on magnets or on bands as narrow as its electrons' and holes', whose masses depend strongly on the functional, and whose real carriers often hop as small polarons."}}, "run_times": {"this_property": ["r²SCAN single point with band energies, 10 runs (18 atoms, 128 k-points, spin-polarised): from 27 s (bands at 1 k-point) to 2.1 min (bands at 320 k-points) on 16 vCPUs (Intel Xeon), summing to 11 min.", "BoltzTraP2, band interpolation and Boltzmann transport, 2 runs (18 atoms, 6 bands): 3 s (99 irreducible k-points) and 3 s (311 irreducible k-points) on 4 vCPUs (AMD EPYC).", "Together these used 2.9 vCPU-hours."]}}